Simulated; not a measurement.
{"step": "SiH3OCH3* → SiH2OCH3* + H*", "face": "ZrSi₂(021)", "about": "Part of a network of reactions for the thermal atomic layer deposition of ZrSi2 on itself. The slab was cut from the crystal at rev-vdW-DF2's lattice (a = 3.698, b = 14.789, c = 3.674 Å), and is 8.9 Å thick, with its lowest 56% of atoms held and Si outermost. In rev-vdW-DF2 it had the lowest surface energy, by only 2.8%, of 36 endings of 9 low-index faces that aren't polar, each in its smallest cell, at chemical potentials midway between those of the film's equilibria with its two neighbouring solids. In rev-vdW-DF2's tests of this slab with Cl, CO and an adatom, a finer k-mesh than the energies' moved an energy of adsorption by up to 0.02 eV (1.3%), a wider cell (where the site was the same) by 0.03 eV (2.3%), and more held layers by 0.10 eV (7.1%), where the percentages are of those energies' mean size. By rev-vdW-DF2's static energies this ending would take up more Si even at the film's Si-poor limit, so a lone fragment here binds to a face that would probably be partly covered.", "method": "Plane-wave PAW DFT in our DFT code. rev-vdW-DF2 made the structures and vibrations, from starts that learned potentials proposed, and r²SCAN+rVV10, optB88-vdW and RPBE are single points on those structures. optB88-vdW is close kin to rev-vdW-DF2, so their agreement shows little, and RPBE has no dispersion, so it binds large fragments too weakly. A star marks what is adsorbed. Each fragment is alone in its cell on a clean face, where a film that grows is crowded and rough. Energies are electronic, with no zero-point energy unless they say so. The slab is Zr18Si36, with its lowest 30 atoms held, in a cell of 0.92 nm² by 25 Å, with a dipole correction. Its k-mesh is 2×2 shifted for structures and 3×3 for energies, which are extrapolated from a Gaussian smearing of 0.2 eV. Each energy had a search for lower electronic states. rev-vdW-DF2's also tested for a magnet, and the other methods have spin only where it found one. Wavenumbers are with the slab held still, so by the reduced mass the stretch of a bond to one of its atoms is too low, by up to about half where that atom is much the lighter. Reactants and products are each at their lowest found, and apart, from runs that aren't among those timed here. For a metal complex that any cycle doses, a whole silane, H2, O2, O3 and N2O, that is only among the forms in which it lands from the gas. Free molecules and solids were relaxed in rev-vdW-DF2 too, in cells and meshes of their own, and each method has one cutoff for them and the slab. Atoms count as bonded within 1.22 times the sum of their covalent radii plus 0.1 Å, and hollows of different stacking aren't told apart.", "search": "The learned potential PET-MAD began 18 scans and 40 guesses with the bonds half made, and refined the lowest, which it also tried at 24 other places. Another learned potential climbed from 32 copies of the lowest tops. DFT tried 3 of the lowest paths, and a lower one may exist. Moves between sites and conformers are taken to be faster than the step. One calculator jumped between all these structures, which is the likely cause of any warning on its trajectory's energy.", "known_errors": ["Against 15 barriers of small molecules on Ru, Rh, Ir and NiAl, derived from measurements (three are those of functionals that match molecular beams, one of them RPBE), the mean absolute error was 0.41 eV (46% of the mean size) in rev-vdW-DF2, 0.50 (55%) in r²SCAN+rVV10, 0.35 (39%) in optB88-vdW and 0.16 (18%) in RPBE. On average rev-vdW-DF2 put the 7 from the gas 0.56 eV (77%) too low, the 5 splittings on the surface 0.29 eV (31%) too low and the 3 recombinations 0.28 eV (22%) too high. In rev-vdW-DF2, 29 differences between them of over 0.2 eV (0.87 on average) were 58% off, and 86% had the right sign. So rev-vdW-DF2 missed our pass mark (0.2 eV and 25%, with differences under 50% off and 85% right in sign). RPBE met it. Trends between faces are barely tested. No measured case had a halogen, a precursor or a large ligand, or was on Mo or a silicide.", "A random 162 steps were searched again on PET-MAD alone, about three times as hard and from another seed. In rev-vdW-DF2 its top was over 0.1 eV lower (about 14% of a typical barrier) in 24, and that much higher in 11. Only 10 of the lower ones were converged saddles that lead to the products, and those were at most 0.5 eV lower.", "As a test of the program alone, VASP made r²SCAN+rVV10 single points on the same structures for 1099 steps of smaller fragments without spin. Its barriers differed from our DFT code's by a mean 0.004 eV (0.6% of their mean size), and by at most 0.03."], "outcome": "The top is a saddle that was converged on DFT's forces, with a negative curvature along its mode. DFT relaxations from its two sides gave the structures before and after it. Those could stop at 0.05 eV/Å, so either may be a shelf and no true minimum.", "top_above_the_reactants_eV": {"r²SCAN+rVV10": 0.43, "optB88-vdW": 0.23, "RPBE": 0.25}, "top_above_the_free_molecule_eV": {"r²SCAN+rVV10": -0.62, "optB88-vdW": -0.57, "RPBE": 0.38, "signs": "differ, but only by RPBE's"}, "reaction_energy_eV": {"rev-vdW-DF2": -1.06, "r²SCAN+rVV10": -1.13, "optB88-vdW": -1.16, "RPBE": -1.16, "range": "0.10 eV, 9% of their mean size (0.10 eV without RPBE)", "signs": "agree"}, "rates": {"about": "By transition-state theory, at kT/h over the highest in free energy of the top and the two sides, with no tunnelling, diffusion or count of equivalent paths. Where two fragments meet, a constant is per site, and is to be multiplied by both coverages. The adsorbate's atoms vibrate harmonically on a rigid slab, with imaginary modes and those under 50 cm⁻¹ raised to that, which understates the entropy of what is loosely bound.", "°C": [200, 300, 400], "forward": {"rev-vdW-DF2_zero_point_change_to_the_top_eV": -0.05, "rev-vdW-DF2_prefactor_over_the_top_at_300_°C_per_s": "3.5e+13", "log10_rate_constant_per_s": {"rev-vdW-DF2": [11.1, 11.6, 11.9], "r²SCAN+rVV10": [9.4, 10.2, 10.8], "optB88-vdW": [11.6, 12.0, 12.3], "RPBE": [11.3, 11.8, 12.1], "range": [2.2, 1.8, 1.5], "range_without_RPBE": [2.2, 1.8, 1.5]}}, "backward": {"rev-vdW-DF2_zero_point_change_to_the_top_eV": -0.04, "rev-vdW-DF2_prefactor_over_the_top_at_300_°C_per_s": "4.7e+12", "log10_rate_constant_per_s": {"rev-vdW-DF2": [-1.2, 1.2, 3.0], "r²SCAN+rVV10": [-3.6, -0.7, 1.3], "optB88-vdW": [-1.7, 0.9, 2.6], "RPBE": [-2.0, 0.6, 2.4], "range": [2.4, 1.9, 1.7], "range_without_RPBE": [2.4, 1.9, 1.7]}}, "from_the_gas": {"about": "Of an ideal gas that is trapped at every collision, and then either leaves or takes this step, on 15 sites a nm².", "collisions_per_site_and_s_at_10_Pa": [10000.0, 9300.0, 8600.0], "log10_chance_per_collision": {"rev-vdW-DF2": [0.0, -0.1, -0.3], "r²SCAN+rVV10": [0.0, -0.1, -0.3], "optB88-vdW": [0.0, -0.2, -0.6], "RPBE": [-8.9, -8.2, -7.6], "range": [8.9, 8.1, 7.3], "range_without_RPBE": [0.0, 0.1, 0.3]}}}, "in_rev-vdW-DF2": {"apart": {"SiH3OCH3*": "O to 1 Si; Si to 2 Si and 2 Zr; H to 1 Zr (×2)", "SiH2OCH3*": "O to 1 Zr; Si to 1 Si and 1 Zr", "H*": "H to 1 Si and 1 Zr"}, "along_the_path": {"before": {"eV_against_the_top_on_the_structures_mesh": -0.1, "parting_Si6–H8_Å": 1.64, "bonded": "O to 1 Zr; Si to 1 Si and 2 Zr; H to 1 Zr"}, "top": {"eV_against_the_top_on_the_structures_mesh": 0.0, "parting_Si6–H8_Å": 1.7, "bonded": "O to 1 Zr; Si to 1 Si and 2 Zr; H to 1 Zr"}, "after": {"eV_against_the_top_on_the_structures_mesh": -0.53, "parting_Si6–H8_Å": 3.92, "bonded": "O to 1 Zr; Si to 1 Si and 1 Zr; H to 1 Si and 1 Zr"}}, "at_the_top": {"bonds_to_the_slab_Å": {"O5–Zr(s)": [2.31], "Si6–Si(s)": [2.73], "Si6–Zr(s)": [2.98, 3.18], "H8–Zr(s)": [1.99]}, "own_bonds_Å": {"C1–H2": 1.1, "C1–H3": 1.1, "C1–H4": 1.1, "C1–O5": 1.44, "O5–Si6": 1.76, "Si6–H7": 1.51, "Si6–H8": 1.7, "Si6–H9": 1.5}, "bader_charge_e": -0.5, "bader_charges_e": {"C1": 0.44, "H2": 0.03, "H3": 0.02, "H4": 0.03, "O5": -1.36, "Si6": 2.2, "H7": -0.65, "H8": -0.57, "H9": -0.64}, "work_function_eV": {"clean": 4.95, "with_it": 4.43}, "d_band_centre_of_the_bonded_atoms_when_clean_eV": 1.3, "largest_move_of_a_slab_atom_Å": 0.2, "wavenumbers_cm-1": "363i 78 99 122 128 170 187 238 351 456 577 695 873 884 910 966 1118 1147 1403 1422 1434 1512 2044 2108 2915 2993 3028", "structure_Å": "C1 0.00 0.00 2.37; H2 0.30 1.04 2.19; H3 -0.44 -0.10 3.37; H4 0.88 -0.66 2.27; O5 -0.99 -0.34 1.37; Si6 -1.74 -1.93 1.46; H7 -0.53 -2.64 2.00; H8 -1.99 -3.43 0.69; H9 -2.76 -1.87 2.56; Zr(s) -0.84 0.00 -0.90; Zr(s) -2.89 -3.06 -1.05; Si(s) -3.54 -0.48 0.01"}}, "notes": ["In RPBE the reactant lies above the free molecule at this structure, so that method's rates here mean little."], "run_times": ["a search for a fragment's poses with the learned potential PET-MAD (63 atoms): 513 s on 16 vCPUs (Intel Xeon).", "a search for a step's saddles with the learned potential PET-MAD (63 atoms): 784 s on 16 vCPUs (AMD EPYC).", "rev-vdW-DF2 search for a saddle and its ends in our DFT code, with the learned potential PET-MAD choosing the steps, 2 runs (63 atoms): 96 to 409 s each on 16 vCPUs (AMD EPYC).", "rev-vdW-DF2 relaxation of a slab in our DFT code (54 atoms): 18 s on 16 vCPUs (AMD EPYC).", "rev-vdW-DF2 single point on a slab in our DFT code, with a search for lower electronic states, 3 runs (54 to 63 atoms): 11 to 327 s each on 16 vCPUs (AMD EPYC, Intel Xeon).", "r²SCAN+rVV10 single point on a slab in our DFT code, with a search for lower electronic states, 2 runs (54 to 63 atoms): 67 to 105 s each on 16 vCPUs (AMD EPYC, Intel Xeon).", "optB88-vdW single point on a slab in our DFT code, with a search for lower electronic states, 2 runs (54 to 63 atoms): 26 to 50 s each on 16 vCPUs (AMD EPYC, Intel Xeon).", "RPBE single point on a slab in our DFT code, with a search for lower electronic states, 2 runs (54 to 63 atoms): 16 to 22 s each on 16 vCPUs (AMD EPYC).", "searches for saddles and their ends with a learned potential, and not DFT (63 atoms): 17 s on one shared H100.", "rev-vdW-DF2 force constants of an adsorbate by finite differences in our DFT code, 2 runs (63 atoms): 185 to 296 s each on 16 vCPUs (AMD EPYC, Intel Xeon)."]}